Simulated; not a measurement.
{"series": "H at the O vacancy of amorphous Al₂O₃ in a stack of Al₂O₃ on GaN(0001), by its depth at interface 1, the Ga face, (0001), of GaN under Al₂O₃", "what_changes": "its depth, and with it the local bonds and strain, which differ from site to site", "about": "These values are gathered from the members' own records, and the series may have further members that aren't given here. A pair of members is compared in the methods that have both. The methods disagree on it if two put it in opposite orders, each by more than any stated margin, and it's otherwise too close to tell if one is within that margin. Signs are counted likewise. A percentage is null where the mean size is within the margin. Agreement between methods doesn't show that they're right.", "quantities": [{"quantity": "the binding energy against the free atoms or radicals, in eV, with the Fermi level at mid-gap in GaN", "methods_and_checks": ["Plane-wave PAW DFT, with waves that fade out about a cutoff of 510 eV and end at 561, the one k-point (¼, ¼, ¼) and 0.01 eV of Gaussian smearing. The meta-GGA r²SCAN and the screened hybrid HSE06 each relaxed all the atoms, at a fixed lattice. The learned potential PET-MAD proposed the forms. Each defect is in its lowest held charge, and a group such as OH is whole unless a note says otherwise. A layer's band edges are calculated apart, in the same functional on a k-mesh, and lined up by the potential at its inner atoms. They are the bulk material's, and lack a thin layer's confinement, though a monolayer's are those of the lone sheet. A crystal's have r²SCAN's shift from spin–orbit coupling, which nothing else has, and a glass's lie in the tails of its bands. Against 10 measured activation energies of H₂'s reaction with dangling bonds and of the H's loss, with zero-point terms, HSE06 was 0.35 eV off on average (16% of their size). That missed our marks, but beat predicting no change between like cases. The others' mean misses were: HISS 0.36 eV (17%), r²SCAN 0.39 eV (18%). At the Si and Ge of a channel, its barriers counted from H₂ in the gas were on average 0.33 eV too low (21%), and its energies to free an H atom 0.48 eV too high (18%). Some of the measured barriers count from H₂ dissolved in the oxide, which could move that first error by 0.1 eV (6%) either way. Those are all in Si, SiGe, SiC or SiO₂, and no other material's, passivant's or step's energy was checked. r²SCAN's anharmonic X–H stretches were on average 2.6% from 12 measured ones, some of them on free surfaces. That failed our check, as it did no better between like cases than predicting no change. Against 10 measured levels of dangling bonds at Si and SiC under SiO₂, HSE06 was 0.58 eV off on average (28% of the gap). That failed our check, as it did no better between like cases than predicting no change. On Si its +1/0 levels were on average 0.31 eV too low (28%), and its 0/−1 levels 0.13 eV too high (12%). On SiC those of a C adatom over a second-layer C, which may not be the measured centre, were 2.01 eV too high (62%). On the hollow site, which was tried afterwards, its +1/0 level was 0.43 eV too low (13%), and its 0/−1 level 0.92 eV too high (28%). Against 46 measured levels of main-group defects in bulk crystals, placed in the middle of such stacks' channels, HSE06 gave a value for 43, and was 0.13 eV off on average (7% of the gap). That missed our marks, but beat predicting no change between like cases. Against 24 measured levels of transition metals placed likewise, HSE06 was 0.18 eV off on average (13% of the gap). That passed our check. Against 9 measured levels in insulators, which are less surely assigned, HSE06 gave a value for 7, and was 0.54 eV off on average (8% of the insulator's calculated gap), mostly too low. That missed our marks, but beat predicting no change between like cases. Against 36 measured valence offsets at insulators, HSE06 was 0.73 eV off on average (36% of their size), mostly too low. That missed our marks, but beat predicting no change between like cases. HSE06's isotropic hyperfine couplings were a median of 22% from 9 measured ones. That missed our marks, but beat predicting no change between like cases. For Al₂O₃ on GaN(0001), the HSE06 barrier for holes from GaN into amorphous Al₂O₃, at its (0001) face, is 0.65 eV (60%) under the median of 5 laboratories' measurements, which span 1.4 eV. For Al₂O₃ on GaN(0001), the HSE06 barrier for holes from GaN into amorphous Al₂O₃, at its (000-1) face, is 0.56 eV (28%) under one laboratory's measurement. For Al₂O₃ on GaN(0001), the HSE06 barrier for electrons from GaN into amorphous Al₂O₃, at its (0001) face, is 0.40 eV (18%) under one laboratory's measurement. On Al₂O₃ on GaN(0001): The disorder of so small a cell leaves a built-in field of about 0.9 V/nm in the film, in HSE06, which shifts its levels with depth. The Al₂O₃ has partly ordered, following the crystal, with its O in five planes, so it is no true glass, though its band edges are taken as the glass's."], "members": [{"member": "at a depth of 0.8 Å (O157, which was bonded to two Al and one Ga)", "note": "At mid-gap HSE06 has the charge +2 when bare, and +1 with the passivant. In HSE06's charge +3 the passivant has left the vacancy's neighbours, and bonds only to O278. The vacancy has itself moved or spread, so that charge's energies and levels include a rearrangement, which the bare defect's may lack. With the passivant: In HSE06 these atoms have left their sites in the clean stack, by up to 2.0 Å: in charge +3, O206 and O217. The energies and levels of such a charge include that rearrangement.", "HSE06": 2.89, "HISS": 3.05, "r²SCAN": 3.19}, {"member": "at a depth of 1.1 Å (O154, which was bonded to two Al and one Ga)", "note": "At mid-gap HSE06 has the charge +2 when bare, and +1 with the passivant. In HSE06's charge +3 the passivant has left the vacancy's neighbours, and bonds only to O234. That charge's energies and levels are those of the open vacancy with the passivant beside it. In HSE06's charge +2 the passivant has left the vacancy's neighbours, and bonds only to O234. That charge's energies and levels are those of the open vacancy with the passivant beside it. Bare: In HSE06's charge +2 and +1 the stack has rebonded well beyond the defect, and an atom over 5 Å away has moved by over 1 Å. Its energy and levels include that rearrangement. With the passivant: In HSE06 these atoms have left their sites in the clean stack, by up to 1.7 Å: in charge +3, +2 and +1, Al276; in charge −1, H286. The energies and levels of such a charge include that rearrangement. With the passivant: In charge +3 the atoms ended in different forms in HSE06 and r²SCAN, so part of their difference is one of structure. With the passivant: In HSE06's charge +1 the stack has rebonded well beyond the defect, and an atom over 5 Å away has moved by over 1 Å. Its energy and levels include that rearrangement.", "HSE06": 2.6, "HISS": 2.68, "r²SCAN": 2.9}, {"member": "at a depth of 2.7 Å (O206, which was bonded to three Al)", "note": "At mid-gap HSE06 has the charge +2 when bare, and +3 with the passivant. Bare: In HSE06's charge +2 and +1 the atoms that have moved or rebonded reach nearly or right across the cell, so that form may need its own periodic images. In HSE06's charge +3 the passivant has left the vacancy's neighbours, and bonds only to O157. That charge's energies and levels are those of the open vacancy with the passivant beside it. Bare: In r²SCAN charge 0 lies 0.19 eV lower, by its relaxation alone, once the defect has moved to a site nearby, which isn't counted here. With the passivant: In HSE06 these atoms have left their sites in the clean stack, by up to 2.0 Å: in charge −1, H286. The energies and levels of such a charge include that rearrangement. With the passivant: In HSE06's charge +3 the stack has rebonded well beyond the defect, and an atom over 5 Å away has moved by over 1 Å. Its energy and levels include that rearrangement.", "HSE06": 1.81, "HISS": 1.78, "r²SCAN": 1.69}, {"member": "at a depth of 4.8 Å (O207, which was bonded to three Al)", "note": "At mid-gap HSE06 has the charge +2 when bare, and +3 with the passivant. In HSE06's charge +3 the passivant has left the vacancy's neighbours, and bonds only to O217. The vacancy has itself moved or spread, so that charge's energies and levels include a rearrangement. This site's other passivants may count from the higher form, so their energies needn't compare with these. Bare: In HSE06's charge +2 the form given has rebonded, so that the defect left the site at which it was made, or spread into the glass. A level to a charge that stayed includes that rearrangement, which needn't be undone when the carrier returns. With the passivant: In HSE06 these atoms have left their sites in the clean stack, by up to 1.8 Å: in charge +3, O217; in charge −1, H286. The energies and levels of such a charge include that rearrangement.", "HSE06": 2.06, "HISS": 2.03, "r²SCAN": 1.89}], "agreement": {"margin": 0.05, "all methods": {"on_each_member's_sign": {"agree": 4, "disagree": 0}, "on_each_pair's_order": {"agree": 6, "disagree": 0}}, "HISS against HSE06": {"on_each_member's_sign": {"agree": 4, "disagree": 0}, "on_each_pair's_order": {"agree": 6, "disagree": 0}, "mean_difference": 0.045, "mean_absolute_difference_as_percent_of_the_mean_size": 3.2, "mean_absolute_difference_in_changes_between_members_as_percent_of_their_mean_size": 18.0}, "r²SCAN against HSE06": {"on_each_member's_sign": {"agree": 4, "disagree": 0}, "on_each_pair's_order": {"agree": 6, "disagree": 0}, "mean_difference": 0.0775, "mean_absolute_difference_as_percent_of_the_mean_size": 9.5, "mean_absolute_difference_in_changes_between_members_as_percent_of_their_mean_size": 48.4}}}, {"quantity": "the energy that passivation takes up, in eV, with atoms exchanged with their elements and the Fermi level at mid-gap in GaN", "methods_and_checks": ["Plane-wave PAW DFT, with waves that fade out about a cutoff of 510 eV and end at 561, the one k-point (¼, ¼, ¼) and 0.01 eV of Gaussian smearing. The meta-GGA r²SCAN and the screened hybrid HSE06 each relaxed all the atoms, at a fixed lattice. The learned potential PET-MAD proposed the forms. Each defect is in its lowest held charge, and a group such as OH is whole unless a note says otherwise. A layer's band edges are calculated apart, in the same functional on a k-mesh, and lined up by the potential at its inner atoms. They are the bulk material's, and lack a thin layer's confinement, though a monolayer's are those of the lone sheet. A crystal's have r²SCAN's shift from spin–orbit coupling, which nothing else has, and a glass's lie in the tails of its bands. Against 10 measured activation energies of H₂'s reaction with dangling bonds and of the H's loss, with zero-point terms, HSE06 was 0.35 eV off on average (16% of their size). That missed our marks, but beat predicting no change between like cases. The others' mean misses were: HISS 0.36 eV (17%), r²SCAN 0.39 eV (18%). At the Si and Ge of a channel, its barriers counted from H₂ in the gas were on average 0.33 eV too low (21%), and its energies to free an H atom 0.48 eV too high (18%). Some of the measured barriers count from H₂ dissolved in the oxide, which could move that first error by 0.1 eV (6%) either way. Those are all in Si, SiGe, SiC or SiO₂, and no other material's, passivant's or step's energy was checked. r²SCAN's anharmonic X–H stretches were on average 2.6% from 12 measured ones, some of them on free surfaces. That failed our check, as it did no better between like cases than predicting no change. Against 10 measured levels of dangling bonds at Si and SiC under SiO₂, HSE06 was 0.58 eV off on average (28% of the gap). That failed our check, as it did no better between like cases than predicting no change. On Si its +1/0 levels were on average 0.31 eV too low (28%), and its 0/−1 levels 0.13 eV too high (12%). On SiC those of a C adatom over a second-layer C, which may not be the measured centre, were 2.01 eV too high (62%). On the hollow site, which was tried afterwards, its +1/0 level was 0.43 eV too low (13%), and its 0/−1 level 0.92 eV too high (28%). Against 46 measured levels of main-group defects in bulk crystals, placed in the middle of such stacks' channels, HSE06 gave a value for 43, and was 0.13 eV off on average (7% of the gap). That missed our marks, but beat predicting no change between like cases. Against 24 measured levels of transition metals placed likewise, HSE06 was 0.18 eV off on average (13% of the gap). That passed our check. Against 9 measured levels in insulators, which are less surely assigned, HSE06 gave a value for 7, and was 0.54 eV off on average (8% of the insulator's calculated gap), mostly too low. That missed our marks, but beat predicting no change between like cases. Against 36 measured valence offsets at insulators, HSE06 was 0.73 eV off on average (36% of their size), mostly too low. That missed our marks, but beat predicting no change between like cases. HSE06's isotropic hyperfine couplings were a median of 22% from 9 measured ones. That missed our marks, but beat predicting no change between like cases. For Al₂O₃ on GaN(0001), the HSE06 barrier for holes from GaN into amorphous Al₂O₃, at its (0001) face, is 0.65 eV (60%) under the median of 5 laboratories' measurements, which span 1.4 eV. For Al₂O₃ on GaN(0001), the HSE06 barrier for holes from GaN into amorphous Al₂O₃, at its (000-1) face, is 0.56 eV (28%) under one laboratory's measurement. For Al₂O₃ on GaN(0001), the HSE06 barrier for electrons from GaN into amorphous Al₂O₃, at its (0001) face, is 0.40 eV (18%) under one laboratory's measurement. On Al₂O₃ on GaN(0001): The disorder of so small a cell leaves a built-in field of about 0.9 V/nm in the film, in HSE06, which shifts its levels with depth. The Al₂O₃ has partly ordered, following the crystal, with its O in five planes, so it is no true glass, though its band edges are taken as the glass's."], "members": [{"member": "at a depth of 0.8 Å (O157, which was bonded to two Al and one Ga)", "note": "At mid-gap HSE06 has the charge +2 when bare, and +1 with the passivant. In HSE06's charge +3 the passivant has left the vacancy's neighbours, and bonds only to O278. The vacancy has itself moved or spread, so that charge's energies and levels include a rearrangement, which the bare defect's may lack. With the passivant: In HSE06 these atoms have left their sites in the clean stack, by up to 2.0 Å: in charge +3, O206 and O217. The energies and levels of such a charge include that rearrangement.", "HSE06": -0.63, "HISS": -0.78, "r²SCAN": -0.85}, {"member": "at a depth of 1.1 Å (O154, which was bonded to two Al and one Ga)", "note": "At mid-gap HSE06 has the charge +2 when bare, and +1 with the passivant. In HSE06's charge +3 the passivant has left the vacancy's neighbours, and bonds only to O234. That charge's energies and levels are those of the open vacancy with the passivant beside it. In HSE06's charge +2 the passivant has left the vacancy's neighbours, and bonds only to O234. That charge's energies and levels are those of the open vacancy with the passivant beside it. Bare: In HSE06's charge +2 and +1 the stack has rebonded well beyond the defect, and an atom over 5 Å away has moved by over 1 Å. Its energy and levels include that rearrangement. With the passivant: In HSE06 these atoms have left their sites in the clean stack, by up to 1.7 Å: in charge +3, +2 and +1, Al276; in charge −1, H286. The energies and levels of such a charge include that rearrangement. With the passivant: In charge +3 the atoms ended in different forms in HSE06 and r²SCAN, so part of their difference is one of structure. With the passivant: In HSE06's charge +1 the stack has rebonded well beyond the defect, and an atom over 5 Å away has moved by over 1 Å. Its energy and levels include that rearrangement.", "r²SCAN": -0.57}, {"member": "at a depth of 2.7 Å (O206, which was bonded to three Al)", "note": "At mid-gap HSE06 has the charge +2 when bare, and +3 with the passivant. Bare: In HSE06's charge +2 and +1 the atoms that have moved or rebonded reach nearly or right across the cell, so that form may need its own periodic images. In HSE06's charge +3 the passivant has left the vacancy's neighbours, and bonds only to O157. That charge's energies and levels are those of the open vacancy with the passivant beside it. Bare: In r²SCAN charge 0 lies 0.19 eV lower, by its relaxation alone, once the defect has moved to a site nearby, which isn't counted here. With the passivant: In HSE06 these atoms have left their sites in the clean stack, by up to 2.0 Å: in charge −1, H286. The energies and levels of such a charge include that rearrangement. With the passivant: In HSE06's charge +3 the stack has rebonded well beyond the defect, and an atom over 5 Å away has moved by over 1 Å. Its energy and levels include that rearrangement.", "HSE06": 0.46, "HISS": 0.48, "r²SCAN": 0.64}, {"member": "at a depth of 4.8 Å (O207, which was bonded to three Al)", "note": "At mid-gap HSE06 has the charge +2 when bare, and +3 with the passivant. In HSE06's charge +3 the passivant has left the vacancy's neighbours, and bonds only to O217. The vacancy has itself moved or spread, so that charge's energies and levels include a rearrangement. This site's other passivants may count from the higher form, so their energies needn't compare with these. Bare: In HSE06's charge +2 the form given has rebonded, so that the defect left the site at which it was made, or spread into the glass. A level to a charge that stayed includes that rearrangement, which needn't be undone when the carrier returns. With the passivant: In HSE06 these atoms have left their sites in the clean stack, by up to 1.8 Å: in charge +3, O217; in charge −1, H286. The energies and levels of such a charge include that rearrangement.", "HSE06": 0.21, "HISS": 0.23, "r²SCAN": 0.44}]}, {"quantity": "the level +3/+1 with the passivant, in eV over the valence edge of GaN", "methods_and_checks": ["Plane-wave PAW DFT, with waves that fade out about a cutoff of 510 eV and end at 561, the one k-point (¼, ¼, ¼) and 0.01 eV of Gaussian smearing. The meta-GGA r²SCAN and the screened hybrid HSE06 each relaxed all the atoms, at a fixed lattice. The learned potential PET-MAD proposed the forms. Each defect is in its lowest held charge, and a group such as OH is whole unless a note says otherwise. A layer's band edges are calculated apart, in the same functional on a k-mesh, and lined up by the potential at its inner atoms. They are the bulk material's, and lack a thin layer's confinement, though a monolayer's are those of the lone sheet. A crystal's have r²SCAN's shift from spin–orbit coupling, which nothing else has, and a glass's lie in the tails of its bands. Against 10 measured activation energies of H₂'s reaction with dangling bonds and of the H's loss, with zero-point terms, HSE06 was 0.35 eV off on average (16% of their size). That missed our marks, but beat predicting no change between like cases. The others' mean misses were: HISS 0.36 eV (17%), r²SCAN 0.39 eV (18%). At the Si and Ge of a channel, its barriers counted from H₂ in the gas were on average 0.33 eV too low (21%), and its energies to free an H atom 0.48 eV too high (18%). Some of the measured barriers count from H₂ dissolved in the oxide, which could move that first error by 0.1 eV (6%) either way. Those are all in Si, SiGe, SiC or SiO₂, and no other material's, passivant's or step's energy was checked. r²SCAN's anharmonic X–H stretches were on average 2.6% from 12 measured ones, some of them on free surfaces. That failed our check, as it did no better between like cases than predicting no change. Against 10 measured levels of dangling bonds at Si and SiC under SiO₂, HSE06 was 0.58 eV off on average (28% of the gap). That failed our check, as it did no better between like cases than predicting no change. On Si its +1/0 levels were on average 0.31 eV too low (28%), and its 0/−1 levels 0.13 eV too high (12%). On SiC those of a C adatom over a second-layer C, which may not be the measured centre, were 2.01 eV too high (62%). On the hollow site, which was tried afterwards, its +1/0 level was 0.43 eV too low (13%), and its 0/−1 level 0.92 eV too high (28%). Against 46 measured levels of main-group defects in bulk crystals, placed in the middle of such stacks' channels, HSE06 gave a value for 43, and was 0.13 eV off on average (7% of the gap). That missed our marks, but beat predicting no change between like cases. Against 24 measured levels of transition metals placed likewise, HSE06 was 0.18 eV off on average (13% of the gap). That passed our check. Against 9 measured levels in insulators, which are less surely assigned, HSE06 gave a value for 7, and was 0.54 eV off on average (8% of the insulator's calculated gap), mostly too low. That missed our marks, but beat predicting no change between like cases. Against 36 measured valence offsets at insulators, HSE06 was 0.73 eV off on average (36% of their size), mostly too low. That missed our marks, but beat predicting no change between like cases. HSE06's isotropic hyperfine couplings were a median of 22% from 9 measured ones. That missed our marks, but beat predicting no change between like cases. For Al₂O₃ on GaN(0001), the HSE06 barrier for holes from GaN into amorphous Al₂O₃, at its (0001) face, is 0.65 eV (60%) under the median of 5 laboratories' measurements, which span 1.4 eV. For Al₂O₃ on GaN(0001), the HSE06 barrier for holes from GaN into amorphous Al₂O₃, at its (000-1) face, is 0.56 eV (28%) under one laboratory's measurement. For Al₂O₃ on GaN(0001), the HSE06 barrier for electrons from GaN into amorphous Al₂O₃, at its (0001) face, is 0.40 eV (18%) under one laboratory's measurement. On Al₂O₃ on GaN(0001): The disorder of so small a cell leaves a built-in field of about 0.9 V/nm in the film, in HSE06, which shifts its levels with depth. The Al₂O₃ has partly ordered, following the crystal, with its O in five planes, so it is no true glass, though its band edges are taken as the glass's."], "members": [{"member": "at a depth of 0.8 Å (O157, which was bonded to two Al and one Ga)", "note": "In HSE06's charge +3 the passivant has left the vacancy's neighbours, and bonds only to O278. The vacancy has itself moved or spread, so that charge's energies and levels include a rearrangement, which the bare defect's may lack. With the passivant: In HSE06 these atoms have left their sites in the clean stack, by up to 2.0 Å: in charge +3, O206 and O217. The energies and levels of such a charge include that rearrangement.", "HSE06": 1.48, "HISS": 1.9, "TASK": 0.82, "r²SCAN": 0.83}, {"member": "at a depth of 1.1 Å (O154, which was bonded to two Al and one Ga)", "note": "In HSE06's charge +3 the passivant has left the vacancy's neighbours, and bonds only to O234. That charge's energies and levels are those of the open vacancy with the passivant beside it. In HSE06's charge +2 the passivant has left the vacancy's neighbours, and bonds only to O234. That charge's energies and levels are those of the open vacancy with the passivant beside it. Bare: In HSE06's charge +2 and +1 the stack has rebonded well beyond the defect, and an atom over 5 Å away has moved by over 1 Å. Its energy and levels include that rearrangement. With the passivant: In HSE06 these atoms have left their sites in the clean stack, by up to 1.7 Å: in charge +3, +2 and +1, Al276; in charge −1, H286. The energies and levels of such a charge include that rearrangement. With the passivant: In charge +3 the atoms ended in different forms in HSE06 and r²SCAN, so part of their difference is one of structure. With the passivant: In HSE06's charge +1 the stack has rebonded well beyond the defect, and an atom over 5 Å away has moved by over 1 Å. Its energy and levels include that rearrangement.", "HSE06": 1.33, "HISS": 1.72, "TASK": 0.5, "r²SCAN": 0.67}, {"member": "at a depth of 2.7 Å (O206, which was bonded to three Al)", "note": "In HSE06's charge +3 the passivant has left the vacancy's neighbours, and bonds only to O157. That charge's energies and levels are those of the open vacancy with the passivant beside it. Bare: In r²SCAN charge 0 lies 0.19 eV lower, by its relaxation alone, once the defect has moved to a site nearby, which isn't counted here. With the passivant: In HSE06 these atoms have left their sites in the clean stack, by up to 2.0 Å: in charge −1, H286. The energies and levels of such a charge include that rearrangement. With the passivant: In HSE06's charge +3 the stack has rebonded well beyond the defect, and an atom over 5 Å away has moved by over 1 Å. Its energy and levels include that rearrangement.", "HSE06": 2.19, "HISS": 2.6, "TASK": 1.71, "r²SCAN": 1.58}, {"member": "at a depth of 4.8 Å (O207, which was bonded to three Al)", "note": "In HSE06's charge +3 the passivant has left the vacancy's neighbours, and bonds only to O217. The vacancy has itself moved or spread, so that charge's energies and levels include a rearrangement. This site's other passivants may count from the higher form, so their energies needn't compare with these. Bare: In HSE06's charge +2 the form given has rebonded, so that the defect left the site at which it was made, or spread into the glass. A level to a charge that stayed includes that rearrangement, which needn't be undone when the carrier returns. With the passivant: In HSE06 these atoms have left their sites in the clean stack, by up to 1.8 Å: in charge +3, O217; in charge −1, H286. The energies and levels of such a charge include that rearrangement.", "HSE06": 2.17, "HISS": 2.63, "TASK": 1.4, "r²SCAN": 1.44}], "agreement": {"margin": 0.05, "HISS against HSE06": {"on_each_member's_sign": {"agree": 4, "disagree": 0}, "on_each_pair's_order": {"agree": 5, "disagree": 0, "too_close_to_tell": 1}, "mean_difference": 0.42, "mean_absolute_difference_as_percent_of_the_mean_size": 23.4, "mean_absolute_difference_in_changes_between_members_as_percent_of_their_mean_size": 6.7}, "TASK against HSE06": {"on_each_member's_sign": {"agree": 4, "disagree": 0}, "on_each_pair's_order": {"agree": 5, "disagree": 0, "too_close_to_tell": 1}, "mean_difference": -0.685, "mean_absolute_difference_as_percent_of_the_mean_size": 38.2, "mean_absolute_difference_in_changes_between_members_as_percent_of_their_mean_size": 35.5}, "r²SCAN against HSE06": {"on_each_member's_sign": {"agree": 4, "disagree": 0}, "on_each_pair's_order": {"agree": 5, "disagree": 0, "too_close_to_tell": 1}, "mean_difference": -0.662, "mean_absolute_difference_as_percent_of_the_mean_size": 37.0, "mean_absolute_difference_in_changes_between_members_as_percent_of_their_mean_size": 11.3}}}, {"quantity": "the level +1/0 with the passivant, in eV over the valence edge of GaN", "methods_and_checks": ["Plane-wave PAW DFT, with waves that fade out about a cutoff of 510 eV and end at 561, the one k-point (¼, ¼, ¼) and 0.01 eV of Gaussian smearing. The meta-GGA r²SCAN and the screened hybrid HSE06 each relaxed all the atoms, at a fixed lattice. The learned potential PET-MAD proposed the forms. Each defect is in its lowest held charge, and a group such as OH is whole unless a note says otherwise. A layer's band edges are calculated apart, in the same functional on a k-mesh, and lined up by the potential at its inner atoms. They are the bulk material's, and lack a thin layer's confinement, though a monolayer's are those of the lone sheet. A crystal's have r²SCAN's shift from spin–orbit coupling, which nothing else has, and a glass's lie in the tails of its bands. Against 10 measured activation energies of H₂'s reaction with dangling bonds and of the H's loss, with zero-point terms, HSE06 was 0.35 eV off on average (16% of their size). That missed our marks, but beat predicting no change between like cases. The others' mean misses were: HISS 0.36 eV (17%), r²SCAN 0.39 eV (18%). At the Si and Ge of a channel, its barriers counted from H₂ in the gas were on average 0.33 eV too low (21%), and its energies to free an H atom 0.48 eV too high (18%). Some of the measured barriers count from H₂ dissolved in the oxide, which could move that first error by 0.1 eV (6%) either way. Those are all in Si, SiGe, SiC or SiO₂, and no other material's, passivant's or step's energy was checked. r²SCAN's anharmonic X–H stretches were on average 2.6% from 12 measured ones, some of them on free surfaces. That failed our check, as it did no better between like cases than predicting no change. Against 10 measured levels of dangling bonds at Si and SiC under SiO₂, HSE06 was 0.58 eV off on average (28% of the gap). That failed our check, as it did no better between like cases than predicting no change. On Si its +1/0 levels were on average 0.31 eV too low (28%), and its 0/−1 levels 0.13 eV too high (12%). On SiC those of a C adatom over a second-layer C, which may not be the measured centre, were 2.01 eV too high (62%). On the hollow site, which was tried afterwards, its +1/0 level was 0.43 eV too low (13%), and its 0/−1 level 0.92 eV too high (28%). Against 46 measured levels of main-group defects in bulk crystals, placed in the middle of such stacks' channels, HSE06 gave a value for 43, and was 0.13 eV off on average (7% of the gap). That missed our marks, but beat predicting no change between like cases. Against 24 measured levels of transition metals placed likewise, HSE06 was 0.18 eV off on average (13% of the gap). That passed our check. Against 9 measured levels in insulators, which are less surely assigned, HSE06 gave a value for 7, and was 0.54 eV off on average (8% of the insulator's calculated gap), mostly too low. That missed our marks, but beat predicting no change between like cases. Against 36 measured valence offsets at insulators, HSE06 was 0.73 eV off on average (36% of their size), mostly too low. That missed our marks, but beat predicting no change between like cases. HSE06's isotropic hyperfine couplings were a median of 22% from 9 measured ones. That missed our marks, but beat predicting no change between like cases. For Al₂O₃ on GaN(0001), the HSE06 barrier for holes from GaN into amorphous Al₂O₃, at its (0001) face, is 0.65 eV (60%) under the median of 5 laboratories' measurements, which span 1.4 eV. For Al₂O₃ on GaN(0001), the HSE06 barrier for holes from GaN into amorphous Al₂O₃, at its (000-1) face, is 0.56 eV (28%) under one laboratory's measurement. For Al₂O₃ on GaN(0001), the HSE06 barrier for electrons from GaN into amorphous Al₂O₃, at its (0001) face, is 0.40 eV (18%) under one laboratory's measurement. On Al₂O₃ on GaN(0001): The disorder of so small a cell leaves a built-in field of about 0.9 V/nm in the film, in HSE06, which shifts its levels with depth. The Al₂O₃ has partly ordered, following the crystal, with its O in five planes, so it is no true glass, though its band edges are taken as the glass's."], "members": [{"member": "at a depth of 1.1 Å (O154, which was bonded to two Al and one Ga)", "note": "In HSE06 these two charges are never the lowest together. In HSE06's charge +3 the passivant has left the vacancy's neighbours, and bonds only to O234. That charge's energies and levels are those of the open vacancy with the passivant beside it. In HSE06's charge +2 the passivant has left the vacancy's neighbours, and bonds only to O234. That charge's energies and levels are those of the open vacancy with the passivant beside it. Bare: In HSE06's charge +2 and +1 the stack has rebonded well beyond the defect, and an atom over 5 Å away has moved by over 1 Å. Its energy and levels include that rearrangement. With the passivant: In HSE06 these atoms have left their sites in the clean stack, by up to 1.7 Å: in charge +3, +2 and +1, Al276; in charge −1, H286. The energies and levels of such a charge include that rearrangement. With the passivant: In charge +3 the atoms ended in different forms in HSE06 and r²SCAN, so part of their difference is one of structure. With the passivant: In HSE06's charge +1 the stack has rebonded well beyond the defect, and an atom over 5 Å away has moved by over 1 Å. Its energy and levels include that rearrangement.", "HSE06": 3.8, "HISS": 4.41, "TASK": 3.34, "r²SCAN": 3.13}, {"member": "at a depth of 2.7 Å (O206, which was bonded to three Al)", "note": "In HSE06 these two charges are never the lowest together. In HSE06's charge +3 the passivant has left the vacancy's neighbours, and bonds only to O157. That charge's energies and levels are those of the open vacancy with the passivant beside it. Bare: In r²SCAN charge 0 lies 0.19 eV lower, by its relaxation alone, once the defect has moved to a site nearby, which isn't counted here. With the passivant: In HSE06 these atoms have left their sites in the clean stack, by up to 2.0 Å: in charge −1, H286. The energies and levels of such a charge include that rearrangement. With the passivant: In HSE06's charge +3 the stack has rebonded well beyond the defect, and an atom over 5 Å away has moved by over 1 Å. Its energy and levels include that rearrangement.", "HSE06": 4.22, "HISS": 4.85, "TASK": 3.7, "r²SCAN": 3.51}, {"member": "at a depth of 4.8 Å (O207, which was bonded to three Al)", "note": "In HSE06 these two charges are never the lowest together. In HSE06's charge +3 the passivant has left the vacancy's neighbours, and bonds only to O217. The vacancy has itself moved or spread, so that charge's energies and levels include a rearrangement. This site's other passivants may count from the higher form, so their energies needn't compare with these. Bare: In HSE06's charge +2 the form given has rebonded, so that the defect left the site at which it was made, or spread into the glass. A level to a charge that stayed includes that rearrangement, which needn't be undone when the carrier returns. With the passivant: In HSE06 these atoms have left their sites in the clean stack, by up to 1.8 Å: in charge +3, O217; in charge −1, H286. The energies and levels of such a charge include that rearrangement.", "HSE06": 3.89, "HISS": 4.38, "TASK": 3.83, "r²SCAN": 3.31}], "agreement": {"margin": 0.05, "HISS against HSE06": {"on_each_member's_sign": {"agree": 3, "disagree": 0}, "on_each_pair's_order": {"agree": 2, "disagree": 0, "too_close_to_tell": 1}, "mean_difference": 0.577, "mean_absolute_difference_as_percent_of_the_mean_size": 14.5, "mean_absolute_difference_in_changes_between_members_as_percent_of_their_mean_size": 33.3}, "TASK against HSE06": {"on_each_member's_sign": {"agree": 3, "disagree": 0}, "on_each_pair's_order": {"agree": 2, "disagree": 1}, "mean_difference": -0.347, "mean_absolute_difference_as_percent_of_the_mean_size": 8.7, "mean_absolute_difference_in_changes_between_members_as_percent_of_their_mean_size": 109.5}, "r²SCAN against HSE06": {"on_each_member's_sign": {"agree": 3, "disagree": 0}, "on_each_pair's_order": {"agree": 3, "disagree": 0}, "mean_difference": -0.653, "mean_absolute_difference_as_percent_of_the_mean_size": 16.5, "mean_absolute_difference_in_changes_between_members_as_percent_of_their_mean_size": 31.0}}}, {"quantity": "the level +1/−1 with the passivant, in eV over the valence edge of GaN", "methods_and_checks": ["Plane-wave PAW DFT, with waves that fade out about a cutoff of 510 eV and end at 561, the one k-point (¼, ¼, ¼) and 0.01 eV of Gaussian smearing. The meta-GGA r²SCAN and the screened hybrid HSE06 each relaxed all the atoms, at a fixed lattice. The learned potential PET-MAD proposed the forms. Each defect is in its lowest held charge, and a group such as OH is whole unless a note says otherwise. A layer's band edges are calculated apart, in the same functional on a k-mesh, and lined up by the potential at its inner atoms. They are the bulk material's, and lack a thin layer's confinement, though a monolayer's are those of the lone sheet. A crystal's have r²SCAN's shift from spin–orbit coupling, which nothing else has, and a glass's lie in the tails of its bands. Against 10 measured activation energies of H₂'s reaction with dangling bonds and of the H's loss, with zero-point terms, HSE06 was 0.35 eV off on average (16% of their size). That missed our marks, but beat predicting no change between like cases. The others' mean misses were: HISS 0.36 eV (17%), r²SCAN 0.39 eV (18%). At the Si and Ge of a channel, its barriers counted from H₂ in the gas were on average 0.33 eV too low (21%), and its energies to free an H atom 0.48 eV too high (18%). Some of the measured barriers count from H₂ dissolved in the oxide, which could move that first error by 0.1 eV (6%) either way. Those are all in Si, SiGe, SiC or SiO₂, and no other material's, passivant's or step's energy was checked. r²SCAN's anharmonic X–H stretches were on average 2.6% from 12 measured ones, some of them on free surfaces. That failed our check, as it did no better between like cases than predicting no change. Against 10 measured levels of dangling bonds at Si and SiC under SiO₂, HSE06 was 0.58 eV off on average (28% of the gap). That failed our check, as it did no better between like cases than predicting no change. On Si its +1/0 levels were on average 0.31 eV too low (28%), and its 0/−1 levels 0.13 eV too high (12%). On SiC those of a C adatom over a second-layer C, which may not be the measured centre, were 2.01 eV too high (62%). On the hollow site, which was tried afterwards, its +1/0 level was 0.43 eV too low (13%), and its 0/−1 level 0.92 eV too high (28%). Against 46 measured levels of main-group defects in bulk crystals, placed in the middle of such stacks' channels, HSE06 gave a value for 43, and was 0.13 eV off on average (7% of the gap). That missed our marks, but beat predicting no change between like cases. Against 24 measured levels of transition metals placed likewise, HSE06 was 0.18 eV off on average (13% of the gap). That passed our check. Against 9 measured levels in insulators, which are less surely assigned, HSE06 gave a value for 7, and was 0.54 eV off on average (8% of the insulator's calculated gap), mostly too low. That missed our marks, but beat predicting no change between like cases. Against 36 measured valence offsets at insulators, HSE06 was 0.73 eV off on average (36% of their size), mostly too low. That missed our marks, but beat predicting no change between like cases. HSE06's isotropic hyperfine couplings were a median of 22% from 9 measured ones. That missed our marks, but beat predicting no change between like cases. For Al₂O₃ on GaN(0001), the HSE06 barrier for holes from GaN into amorphous Al₂O₃, at its (0001) face, is 0.65 eV (60%) under the median of 5 laboratories' measurements, which span 1.4 eV. For Al₂O₃ on GaN(0001), the HSE06 barrier for holes from GaN into amorphous Al₂O₃, at its (000-1) face, is 0.56 eV (28%) under one laboratory's measurement. For Al₂O₃ on GaN(0001), the HSE06 barrier for electrons from GaN into amorphous Al₂O₃, at its (0001) face, is 0.40 eV (18%) under one laboratory's measurement. On Al₂O₃ on GaN(0001): The disorder of so small a cell leaves a built-in field of about 0.9 V/nm in the film, in HSE06, which shifts its levels with depth. The Al₂O₃ has partly ordered, following the crystal, with its O in five planes, so it is no true glass, though its band edges are taken as the glass's."], "members": [{"member": "at a depth of 1.1 Å (O154, which was bonded to two Al and one Ga)", "note": "In HSE06's charge +3 the passivant has left the vacancy's neighbours, and bonds only to O234. That charge's energies and levels are those of the open vacancy with the passivant beside it. In HSE06's charge +2 the passivant has left the vacancy's neighbours, and bonds only to O234. That charge's energies and levels are those of the open vacancy with the passivant beside it. Bare: In HSE06's charge +2 and +1 the stack has rebonded well beyond the defect, and an atom over 5 Å away has moved by over 1 Å. Its energy and levels include that rearrangement. With the passivant: In HSE06 these atoms have left their sites in the clean stack, by up to 1.7 Å: in charge +3, +2 and +1, Al276; in charge −1, H286. The energies and levels of such a charge include that rearrangement. With the passivant: In charge +3 the atoms ended in different forms in HSE06 and r²SCAN, so part of their difference is one of structure. With the passivant: In HSE06's charge +1 the stack has rebonded well beyond the defect, and an atom over 5 Å away has moved by over 1 Å. Its energy and levels include that rearrangement.", "HSE06": 3.36, "HISS": 3.89, "TASK": 2.95, "r²SCAN": 2.76}, {"member": "at a depth of 2.7 Å (O206, which was bonded to three Al)", "note": "In HSE06's charge +3 the passivant has left the vacancy's neighbours, and bonds only to O157. That charge's energies and levels are those of the open vacancy with the passivant beside it. Bare: In r²SCAN charge 0 lies 0.19 eV lower, by its relaxation alone, once the defect has moved to a site nearby, which isn't counted here. With the passivant: In HSE06 these atoms have left their sites in the clean stack, by up to 2.0 Å: in charge −1, H286. The energies and levels of such a charge include that rearrangement. With the passivant: In HSE06's charge +3 the stack has rebonded well beyond the defect, and an atom over 5 Å away has moved by over 1 Å. Its energy and levels include that rearrangement.", "HSE06": 3.5, "HISS": 3.98, "TASK": 3.41, "r²SCAN": 3.0}, {"member": "at a depth of 4.8 Å (O207, which was bonded to three Al)", "note": "In HSE06's charge +3 the passivant has left the vacancy's neighbours, and bonds only to O217. The vacancy has itself moved or spread, so that charge's energies and levels include a rearrangement. This site's other passivants may count from the higher form, so their energies needn't compare with these. Bare: In HSE06's charge +2 the form given has rebonded, so that the defect left the site at which it was made, or spread into the glass. A level to a charge that stayed includes that rearrangement, which needn't be undone when the carrier returns. With the passivant: In HSE06 these atoms have left their sites in the clean stack, by up to 1.8 Å: in charge +3, O217; in charge −1, H286. The energies and levels of such a charge include that rearrangement.", "HSE06": 3.46, "HISS": 3.91, "TASK": 3.35, "r²SCAN": 2.95}], "agreement": {"margin": 0.05, "HISS against HSE06": {"on_each_member's_sign": {"agree": 3, "disagree": 0}, "on_each_pair's_order": {"agree": 1, "disagree": 0, "too_close_to_tell": 2}, "mean_difference": 0.487, "mean_absolute_difference_as_percent_of_the_mean_size": 14.1, "mean_absolute_difference_in_changes_between_members_as_percent_of_their_mean_size": 57.1}, "TASK against HSE06": {"on_each_member's_sign": {"agree": 3, "disagree": 0}, "on_each_pair's_order": {"agree": 2, "disagree": 0, "too_close_to_tell": 1}, "mean_difference": -0.203, "mean_absolute_difference_as_percent_of_the_mean_size": 5.9, "mean_absolute_difference_in_changes_between_members_as_percent_of_their_mean_size": 228.6}, "r²SCAN against HSE06": {"on_each_member's_sign": {"agree": 3, "disagree": 0}, "on_each_pair's_order": {"agree": 2, "disagree": 0, "too_close_to_tell": 1}, "mean_difference": -0.537, "mean_absolute_difference_as_percent_of_the_mean_size": 15.6, "mean_absolute_difference_in_changes_between_members_as_percent_of_their_mean_size": 71.4}}}, {"quantity": "the level 0/−1 with the passivant, in eV over the valence edge of GaN", "methods_and_checks": ["Plane-wave PAW DFT, with waves that fade out about a cutoff of 510 eV and end at 561, the one k-point (¼, ¼, ¼) and 0.01 eV of Gaussian smearing. The meta-GGA r²SCAN and the screened hybrid HSE06 each relaxed all the atoms, at a fixed lattice. The learned potential PET-MAD proposed the forms. Each defect is in its lowest held charge, and a group such as OH is whole unless a note says otherwise. A layer's band edges are calculated apart, in the same functional on a k-mesh, and lined up by the potential at its inner atoms. They are the bulk material's, and lack a thin layer's confinement, though a monolayer's are those of the lone sheet. A crystal's have r²SCAN's shift from spin–orbit coupling, which nothing else has, and a glass's lie in the tails of its bands. Against 10 measured activation energies of H₂'s reaction with dangling bonds and of the H's loss, with zero-point terms, HSE06 was 0.35 eV off on average (16% of their size). That missed our marks, but beat predicting no change between like cases. The others' mean misses were: HISS 0.36 eV (17%), r²SCAN 0.39 eV (18%). At the Si and Ge of a channel, its barriers counted from H₂ in the gas were on average 0.33 eV too low (21%), and its energies to free an H atom 0.48 eV too high (18%). Some of the measured barriers count from H₂ dissolved in the oxide, which could move that first error by 0.1 eV (6%) either way. Those are all in Si, SiGe, SiC or SiO₂, and no other material's, passivant's or step's energy was checked. r²SCAN's anharmonic X–H stretches were on average 2.6% from 12 measured ones, some of them on free surfaces. That failed our check, as it did no better between like cases than predicting no change. Against 10 measured levels of dangling bonds at Si and SiC under SiO₂, HSE06 was 0.58 eV off on average (28% of the gap). That failed our check, as it did no better between like cases than predicting no change. On Si its +1/0 levels were on average 0.31 eV too low (28%), and its 0/−1 levels 0.13 eV too high (12%). On SiC those of a C adatom over a second-layer C, which may not be the measured centre, were 2.01 eV too high (62%). On the hollow site, which was tried afterwards, its +1/0 level was 0.43 eV too low (13%), and its 0/−1 level 0.92 eV too high (28%). Against 46 measured levels of main-group defects in bulk crystals, placed in the middle of such stacks' channels, HSE06 gave a value for 43, and was 0.13 eV off on average (7% of the gap). That missed our marks, but beat predicting no change between like cases. Against 24 measured levels of transition metals placed likewise, HSE06 was 0.18 eV off on average (13% of the gap). That passed our check. Against 9 measured levels in insulators, which are less surely assigned, HSE06 gave a value for 7, and was 0.54 eV off on average (8% of the insulator's calculated gap), mostly too low. That missed our marks, but beat predicting no change between like cases. Against 36 measured valence offsets at insulators, HSE06 was 0.73 eV off on average (36% of their size), mostly too low. That missed our marks, but beat predicting no change between like cases. HSE06's isotropic hyperfine couplings were a median of 22% from 9 measured ones. That missed our marks, but beat predicting no change between like cases. For Al₂O₃ on GaN(0001), the HSE06 barrier for holes from GaN into amorphous Al₂O₃, at its (0001) face, is 0.65 eV (60%) under the median of 5 laboratories' measurements, which span 1.4 eV. For Al₂O₃ on GaN(0001), the HSE06 barrier for holes from GaN into amorphous Al₂O₃, at its (000-1) face, is 0.56 eV (28%) under one laboratory's measurement. For Al₂O₃ on GaN(0001), the HSE06 barrier for electrons from GaN into amorphous Al₂O₃, at its (0001) face, is 0.40 eV (18%) under one laboratory's measurement. On Al₂O₃ on GaN(0001): The disorder of so small a cell leaves a built-in field of about 0.9 V/nm in the film, in HSE06, which shifts its levels with depth. The Al₂O₃ has partly ordered, following the crystal, with its O in five planes, so it is no true glass, though its band edges are taken as the glass's."], "members": [{"member": "at a depth of 1.1 Å (O154, which was bonded to two Al and one Ga)", "note": "In HSE06 these two charges are never the lowest together. In HSE06's charge +3 the passivant has left the vacancy's neighbours, and bonds only to O234. That charge's energies and levels are those of the open vacancy with the passivant beside it. In HSE06's charge +2 the passivant has left the vacancy's neighbours, and bonds only to O234. That charge's energies and levels are those of the open vacancy with the passivant beside it. Bare: In HSE06's charge +2 and +1 the stack has rebonded well beyond the defect, and an atom over 5 Å away has moved by over 1 Å. Its energy and levels include that rearrangement. With the passivant: In HSE06 these atoms have left their sites in the clean stack, by up to 1.7 Å: in charge +3, +2 and +1, Al276; in charge −1, H286. The energies and levels of such a charge include that rearrangement. With the passivant: In charge +3 the atoms ended in different forms in HSE06 and r²SCAN, so part of their difference is one of structure. With the passivant: In HSE06's charge +1 the stack has rebonded well beyond the defect, and an atom over 5 Å away has moved by over 1 Å. Its energy and levels include that rearrangement.", "HSE06": 2.92, "HISS": 3.36, "TASK": 2.57, "r²SCAN": 2.4}, {"member": "at a depth of 2.7 Å (O206, which was bonded to three Al)", "note": "In HSE06 these two charges are never the lowest together. In HSE06's charge +3 the passivant has left the vacancy's neighbours, and bonds only to O157. That charge's energies and levels are those of the open vacancy with the passivant beside it. Bare: In r²SCAN charge 0 lies 0.19 eV lower, by its relaxation alone, once the defect has moved to a site nearby, which isn't counted here. With the passivant: In HSE06 these atoms have left their sites in the clean stack, by up to 2.0 Å: in charge −1, H286. The energies and levels of such a charge include that rearrangement. With the passivant: In HSE06's charge +3 the stack has rebonded well beyond the defect, and an atom over 5 Å away has moved by over 1 Å. Its energy and levels include that rearrangement.", "HSE06": 2.77, "HISS": 3.11, "TASK": 3.13, "r²SCAN": 2.48}, {"member": "at a depth of 4.8 Å (O207, which was bonded to three Al)", "note": "In HSE06 these two charges are never the lowest together. In HSE06's charge +3 the passivant has left the vacancy's neighbours, and bonds only to O217. The vacancy has itself moved or spread, so that charge's energies and levels include a rearrangement. This site's other passivants may count from the higher form, so their energies needn't compare with these. Bare: In HSE06's charge +2 the form given has rebonded, so that the defect left the site at which it was made, or spread into the glass. A level to a charge that stayed includes that rearrangement, which needn't be undone when the carrier returns. With the passivant: In HSE06 these atoms have left their sites in the clean stack, by up to 1.8 Å: in charge +3, O217; in charge −1, H286. The energies and levels of such a charge include that rearrangement.", "HSE06": 3.02, "HISS": 3.43, "TASK": 2.86, "r²SCAN": 2.59}], "agreement": {"margin": 0.05, "HISS against HSE06": {"on_each_member's_sign": {"agree": 3, "disagree": 0}, "on_each_pair's_order": {"agree": 3, "disagree": 0}, "mean_difference": 0.397, "mean_absolute_difference_as_percent_of_the_mean_size": 13.7, "mean_absolute_difference_in_changes_between_members_as_percent_of_their_mean_size": 40.0}, "TASK against HSE06": {"on_each_member's_sign": {"agree": 3, "disagree": 0}, "on_each_pair's_order": {"agree": 1, "disagree": 2}, "mean_difference": -0.05, "mean_absolute_difference_as_percent_of_the_mean_size": 10.0, "mean_absolute_difference_in_changes_between_members_as_percent_of_their_mean_size": 284.0}, "r²SCAN against HSE06": {"on_each_member's_sign": {"agree": 3, "disagree": 0}, "on_each_pair's_order": {"agree": 2, "disagree": 1}, "mean_difference": -0.413, "mean_absolute_difference_as_percent_of_the_mean_size": 14.2, "mean_absolute_difference_in_changes_between_members_as_percent_of_their_mean_size": 92.0}}}]}